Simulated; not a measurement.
{"formula": "K2Ag2PuTe4", "space_group": "C2/m", "property": "relaxed structure and formation energy", "method": {"name": "r²SCAN+rVV10", "program": "dft", "known_error": "On compounds of Pa to Cm in our tests, with or without rVV10, it missed over 50 measured formation enthalpies by 0.07 to 0.08 eV per atom and 147 volumes by 2.2% on average."}, "notes": ["A learned potential took the relaxation's first steps, and DFT finished it. No distortion of lower symmetry was looked for, except any that an order of spins or orbitals brings, so the crystal may be unstable against one.", "The values with spin–orbit coupling rest on a further run, with no atom moved and the spins started along c. All the others leave it out. With Pa to Cm we haven't tested the coupling's effect on the formation energy against measurement, and it can differ much between functionals and between programs.", "The hull is built from a list of measured and predicted phases of these elements, in the same method. Most of those were relaxed by a learned potential and then loosely by DFT, which in a few left the potential's cell as it was.", "In our tests the cohesive energies of 22 transition metals missed by 0.4 eV per atom on average, and a compound carries its elements' errors in proportion.", "In our tests the cohesive energies of Th to Cm missed by up to 1 eV per atom.", "The density takes Pu's mass number as 244.", "A label such as Te1 counts that element's sites, in the structure's order.", "The formation energy is relative to bcc K, fcc Ag, distorted δ-Pu (not its usual form, antiferromagnetic in r²SCAN+rVV10, unlike the real metal) and trigonal Te.", "Our list of phases has no other structure of this formula, so none was compared.", "A partly filled 5f shell has several states in r²SCAN, and a calculation can end in one that is up to 0.1 eV per atom above the lowest, with another gap and another ranking of the magnetic orders.", "The moments on plutonium are the spins alone, without the orbital moment, which opposes the spin and is usually as large or larger. The real moments on plutonium, and their order, may be quite different, or they may vanish. With five 5f electrons plutonium's real moment is about 1 μB at most, and with six it is zero, so a larger spin here doesn't mean a larger real moment.", "Plutonium has no stable isotope, so this crystal is radioactive.", "Its gap is called direct or indirect in the zone of the magnetic cell, which is twice as large as the crystal's primitive cell and folds its bands.", "Its band edges weren't searched for again with spin–orbit coupling, so its gap with that may be too wide. Its two gaps alone don't show whether spin–orbit coupling has inverted the bands.", "r²SCAN+rVV10 can choose the wrong magnetic order, or give one to a crystal that really has none."], "caution": "Some of these results are doubtful; see the notes after them.", "structure": {"cell": {"a": 16.191, "b": 4.457, "c": 8.362, "beta": 110.42}, "sites": [["K", "4i", 0.1327, 0, 0.5733], ["Ag", "4i", 0.3154, 0, 0.0129], ["Pu", "2a", 0, 0, 0], ["Te", "4i", 0.1987, 0, 0.2057], ["Te", "4i", 0.4881, 0, 0.2475]], "relaxed_in": "r²SCAN+rVV10", "before_relaxation": {"source": "a calculated one from the Alexandria database", "space_group": "C2/m", "cell": {"a": 16.325, "b": 4.484, "c": 8.494, "beta": 109.56}, "sites": [["K", "4i", 0.133, 0, 0.5749], ["Ag", "4i", 0.3177, 0, 0.0135], ["Pu", "2a", 0, 0, 0], ["Te", "4i", 0.1976, 0, 0.2027], ["Te", "4i", 0.4893, 0, 0.244]]}}, "values": {"formation_energy_eV_per_atom": -0.936, "energy_above_hull_meV_per_atom": 0, "cohesive_energy_eV_per_atom": 3.37, "band_gap_eV": 0.11, "gap_is_direct": true, "least_direct_gap_eV": 0.11, "density_g_per_cm3": 6.16, "volume_Å3_per_atom": 31.41, "magnetic_order": "antiferromagnetic", "kind_of_order_is_decided_in_this_method": true, "net_moment_μB_per_formula_unit": 0.0, "formation_energy_with_spin_orbit_eV_per_atom": -0.934, "band_gap_with_spin_orbit_eV": 0.12, "dimensions_of_bonding": 3, "is_polar": false, "nearest_neighbours_Å": {"Ag–Te": 2.8, "Pu–Te": 3.07, "K–Te": 3.51}, "neighbours": {"K": "7 Te at 3.51 to 3.66 Å", "Ag": "4 Te (1 at 2.80, 2 at 2.84 and 1 at 2.88 Å) and 2 Ag at 3.03 Å [AgTe₄ tetrahedron, angles 103 to 116°]", "Pu": "6 Te (2 at 3.07 and 4 at 3.09 Å) [PuTe₆ octahedron, angles 86 to 94°]", "Te1": "3 Ag (2 at 2.84 and 1 at 2.88 Å), 1 Pu at 3.07 Å and 3 K (2 at 3.51 and 1 at 3.59 Å)", "Te2": "1 Ag at 2.80 Å, 2 Pu at 3.09 Å and 4 K (2 at 3.62 and 2 at 3.66 Å)"}, "shortest_distances_of_other_pairs_Å": {"Ag–Pu": 3.76, "K–Ag": 3.83}, "lowest_mixture_of_other_formulas": [{"formula": "KAg3Te2", "space_group": "C2/m", "share_of_atoms": 0.444, "formation_energy_eV_per_atom": -0.436, "structure_is_from": "the Materials Project"}, {"formula": "KPuTe2", "space_group": "R-3m", "share_of_atoms": 0.415, "formation_energy_eV_per_atom": -1.457, "structure_is_from": "Alexandria"}, {"formula": "K2Te3", "space_group": "Pnma", "share_of_atoms": 0.111, "formation_energy_eV_per_atom": -0.858, "structure_is_from": "the Materials Project"}, {"formula": "PuTe3", "space_group": "Cmcm", "share_of_atoms": 0.03, "formation_energy_eV_per_atom": -0.963, "structure_is_from": "the Materials Project"}], "energy_above_that_mixture_meV_per_atom": -14}, "notes_on_the_results": {"notes": ["Through its 4 Te, Ag shares edges with 2 Ag and 2 Pu, and corners with 2 Ag (Ag–Te–Ag 103°) and 1 Pu. Through its 6 Te, Pu shares edges with 4 Ag and 2 Pu, and corners with 2 Ag. That count leaves out K.", "In r²SCAN+rVV10, a gap as narrow as this crystal's is often half the real one, or less."]}, "run_times": {"relaxation_and_ground_state": ["The learned potential PET-OMat, first guess at the structure, which DFT may not use (9 atoms): 10 s on 4 vCPUs (AMD EPYC).", "r²SCAN+rVV10 single point (9 atoms, 36 k-points, spin-polarised): 2.2 min on 4 vCPUs (Intel Xeon).", "r²SCAN+rVV10 single point, 18 runs (spin-polarised): from 36 s (9 atoms, 200 k-points, light settings) to 9.6 min (36 atoms, 60 k-points, light settings) on 16 vCPUs (AMD EPYC), summing to 49 min.", "r²SCAN+rVV10 relaxation, 2 runs (spin-polarised, 6 steps): 3.1 min (9 atoms, 144 k-points) and 8.8 min (18 atoms, 36 k-points) on 16 vCPUs (AMD EPYC).", "r²SCAN+rVV10 single point with band energies, 3 runs (18 atoms, spin-polarised): from 5.3 min (3×3×3 k-mesh, bands at 13 k-points) to 7.1 min (80 k-points, bands at 144 k-points) on 16 vCPUs (AMD EPYC), summing to 18 min.", "r²SCAN+rVV10+SOC single point with band energies (18 atoms, 3×3×3 k-mesh, bands at 13 k-points): 2.0 h on 16 vCPUs (Intel Xeon).", "Together these used 53 vCPU-hours."]}}